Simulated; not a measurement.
{"formula": "Sc2Pd2Au", "space_group": "C2/c", "property": "Bader charges", "method": {"name": "r²SCAN, with Bader's analysis of the density", "program": "our DFT code", "known_error": "In our tests on over 100 crystals, our DFT code's and VASP's mean charges of an element differed by 0.01 e in the median, and by about 0.3 e at most, in perchlorates, where our DFT code's match a calculation with all the electrons."}, "notes": ["A Bader charge is not an oxidation state: in a salt it's usually smaller, and in an alloy it also counts how the atoms share the space.", "Our own script averages the atoms' charges, and gives any maximum of the density on a bond between two like atoms of a non-metal or metalloid to those atoms.", "Electrons between the atoms, as in an electride, count as an atom's unless the density has a maximum there.", "The values leave out spin–orbit coupling."], "values": {"mean_charges_e": {"Sc": 1.63, "Pd": -1.0, "Au": -1.26}, "mean_basin_volumes_Å3": {"Sc": 11.0, "Pd": 21.6, "Au": 24.6}}, "structure": {"cell": {"a": 9.598, "b": 5.361, "c": 7.511, "beta": 111.76}, "sites": [["Sc", "8f", 0.1627, 0.147, 0.1487], ["Pd", "8f", 0.1229, 0.3692, 0.4785], ["Au", "4e", 0, 0.7835, 0.25]], "relaxed_in": "r²SCAN", "starting_structure": "a calculated one from the Alexandria database"}, "ground_state": {"method": "r²SCAN", "program": "our DFT code", "energy_above_hull_meV_per_atom": 71, "magnetic_order": "none"}, "run_times": {"this_property": ["Our DFT code, r²SCAN single point with Bader charges (10 atoms, 486 k-points): 12 s on 16 vCPUs (Intel Xeon)."]}}